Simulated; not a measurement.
{"formula": "SrIn2S4", "space_group": "Fddd", "property": "point defect", "of": {"defect": "S vacancy", "site": ["S", "32h", 0.0014, 0.0888, 0.5]}, "method": {"name": "r²SCAN+rVV10 supercell at one k-point, searched from several starting structures in PBEsol, corrected for its size, and set against HSE06's band edges", "program": "VASP 6.6.1, with our DFT code for the band edges and the permittivity, and pydefect 0.10.1 for the correction", "known_error": "Seven anion vacancies' levels were 0.6 eV from measured ones on average; formation energies were 0.5 eV off for Schottky and Frenkel pairs, nearly all in halides, and a like calculation of neutral oxygen vacancies was 0.8 eV off."}, "notes": ["Charges from +2 to −2 were calculated, in a supercell of 56 atoms whose images lie 12.3 Å apart. There, at one mean-value k-point, away from Γ, VASP relaxed 16 defect structures with PBEsol, and then, with r²SCAN+rVV10, the best at each charge that the defect held. A relaxation stops, often at its first step in the second functional, once it is predicted to gain under 4 meV more in the first or 8 meV in the second, and that gain is counted. One that runs out of steps may have up to 50 meV left. The size correction (after Kumagai and Oba) uses a static permittivity of 8.1 to 10.9 by axis. Of three sites it is on the one that is lowest at a charge of +2, by 0.54 and 0.86 eV in PBEsol. Its other charges were started only there, and on another site its levels may differ. Of the four sites that S has, only three were calculated.", "The remaining notes are on the crystal's structure and ground state.", "The gap in r²SCAN+rVV10 is typically 20 to 30% too narrow, by our tests."], "caution": "Some of these results are doubtful; see the notes after them.", "values": {"host_band_gap_eV": 3.22, "stable_charges": [2, 0, -1], "further_charges_may_be_stable": true, "transition_levels": [{"charges": "+2/0", "above_valence_band_eV": 1.52, "below_conduction_band_eV": 1.7}, {"charges": "0/-1", "above_valence_band_eV": 2.97, "below_conduction_band_eV": 0.25}], "formation_energy_with_fermi_level_at_valence_band_top_eV": {"+2": -1.7, "+1": 0.15, "0": 1.34, "-1": 4.31, "-2": 7.58}, "formation_energy_with_fermi_level_in_mid_gap_eV": 1.34, "growth_for_these_energies": {"favours_the_defect": "most", "chemical_potentials_from_elements_at_0_K_eV": {"S": -1.27}, "in_equilibrium_with": ["solid SrS from the Materials Project", "solid InS from the Materials Project"]}, "opposite_growth": {"chemical_potentials_from_elements_at_0_K_eV": {"S": 0.0}, "in_equilibrium_with": ["elemental S"], "adds_to_formation_energy_eV": 1.27}, "unpaired_electrons": {"+2": 0, "0": 0, "-1": 1}, "capture_of_a_carrier": {"charge_before": 1, "captures": "hole", "zero_phonon_line_eV": 1.85, "relaxation_energy_eV": 1.47, "mean_phonon_energy_meV": 14, "huang_rhys_factor": 106.5, "classical_barrier_to_nonradiative_capture_eV": 0.02, "emission_peak_if_radiative_eV": null, "emission_width_at_300_K_eV": null}}, "structure": {"origin_choice": 2, "cell": {"a": 13.066, "b": 20.901, "c": 21.098}, "sites": [["Sr", "8a", 0.125, 0.125, 0.125], ["Sr", "8b", 0.125, 0.125, 0.625], ["Sr", "16f", 0.125, 0.3717, 0.125], ["In", "32h", 0.0911, 0, 0.9464], ["In", "32h", 0.1242, 0.2507, 0.488], ["S", "32h", -0.0011, 0.0895, 0.9997], ["S", "32h", 0.006, 0.0016, 0.1565], ["S", "32h", 0.0014, 0.0888, 0.5], ["S", "32h", 0.0182, -0.0014, 0.6628]], "relaxed_in": "r²SCAN+rVV10", "starting_structure": "a measured one from the Crystallography Open Database"}, "ground_state": {"method": "r²SCAN+rVV10", "program": "our DFT code", "energy_above_hull_meV_per_atom": 0, "magnetic_order": "none"}, "notes_on_the_results": {"notes": ["Aligned by the mean electrostatic potential, HSE06's valence-band top lies 0.39 eV below r²SCAN+rVV10's, and its conduction-band bottom 0.17 eV above r²SCAN+rVV10's, whose gap is 2.66 eV with the supercell's settings. Unless it is said below, a deep level stays put while those edges move, so its depth changes by that edge's shift.", "The level (+2/0) takes more than one electron at once (negative U), and there the charge +1 lies 0.33 eV higher.", "At a charge of +2, one In atom nearby moves 1.0 Å away from the site, and then has 4 S at 2.36 to 2.70 Å, while one other In atom moves 1.0 Å away from the site. At a charge of 0, its 2 nearest In (at first 2.49 Å away) move about 0.25 Å inwards. At a charge of −1, with one unpaired electron and 53% of the atoms' spin on two In, its 2 nearest In (at first 2.49 Å away) move about 0.4 Å inwards.", "At a charge of +1 the defect can capture a hole from the valence-band top, which frees 1.85 eV. The atoms then move, by 13.4 amu^½ Å in mass-weighted distance, and give 1.47 eV to phonons, so the emission peaks at 0.37 eV. Of that relaxation, 0.13 eV is the correction for the cell's size, mostly for the ions' polarisation beyond it. The motion and its forces are only those within the cell. By the forces that set off that motion, the phonons' mean energy is 14 meV, and so the Huang–Rhys factor is 107. That makes the band 0.34 eV wide at half its height in the cold, and 0.66 eV at 300 K. The two states' parabolas cross 0.02 eV up, which is the classical barrier to capture without light. Any error in HSE06's gap passes into these energies. This capture is at the level (+2/+1), 1.85 eV above the valence-band top and 1.37 eV below the conduction-band bottom. That isn't among the levels above, since the state at a charge of +1 misses being stable by 0.33 eV where it comes nearest. In that state, with one unpaired electron and 71% of the atoms' spin on one S and two In, its 2 nearest In (at first 2.49 Å away) move about 0.1 Å outwards. Stiff modes rule the phonons' mean energy, so the Huang–Rhys factor is a lower bound. By these energies so much of what the capture frees goes to phonons that it would hardly give light, so its peak and width are only for information. In our tests in GaN, this method's emission peaks were 0.15 to 0.9 eV too low.", "A separate search, for the crystal's doping limits, found this defect lower, with a formation energy at the valence-band top of 7.00 eV at a charge of −2, though perhaps on another site. So a stable charge or a level may be missing or wrong here.", "With the Fermi level less than 0.85 eV above the valence-band top its energy is below zero, so it would form until it had pushed the Fermi level back.", "Only the nearest neighbours are listed, so longer bonds may be left out. HSE06 often makes so wide a gap too narrow, by a few tenths of an eV or, in the widest, by over 2 eV, so levels may lie further from one edge or both than is given, and one just inside the true gap may be missed. The edges' error also passes into the formation energies of charged states, and of those with a shallow or localised carrier."]}, "run_times": {"this_property": ["Our DFT code, r²SCAN single point, 2 runs (56 atoms): 15 s (2×2×2 k-mesh) and 24 s (3×3×3 k-mesh) on 16 vCPUs (AMD EPYC).", "Our DFT code, r²SCAN single point with band energies, 2 runs (56 atoms, 2×2×2 k-mesh): 33 s (bands at 11 k-points) and 68 s (bands at 36 k-points) on 16 vCPUs (AMD EPYC).", "Our DFT code, HSE06 single point with band energies (56 atoms, 4 k-points, bands at 2 k-points): 4.2 min on 32 vCPUs (AMD EPYC).", "Our DFT code, r²SCAN single point with band energies (56 atoms, 3×3×3 k-mesh, bands at 4 k-points): 26 s on 16 vCPUs (AMD EPYC).", "Our DFT code, r²SCAN DFPT Γ-point phonons, permittivity and Born charges with their ground state (56 atoms, 16 k-points, further k-points of its own for the field's response): 10 min on 16 vCPUs (AMD EPYC).", "pydefect, finite-size charge corrections, 18 runs: 2 to 3 s each on 4 vCPUs, summing to 46 s.", "Its runs, timed or not, include those on the perfect crystal, and any on an element, but not those behind its hull of competing phases."]}}